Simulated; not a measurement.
{"formula": "Cs2InTiCl6", "space_group": "Immm", "property": "band gap", "method": {"name": "HSE06, without phonons or spin–orbit coupling", "program": "dft", "known_error": "In our tests on 44 magnetic insulators of 3d metals, HSE06 missed the measured gap, mostly an edge of absorption, by 0.7 eV on average, and was usually too wide."}, "notes": ["Whether the gap is direct is judged in the zone of the magnetic cell, which is twice as large as the crystal's primitive cell and folds its bands.", "HSE06 can hold up moments and open a false gap in a compound that is really a metal, as many with one d electron or a mixed valence are.", "HSE06 with spin–orbit coupling isn't set up here for magnets.", "Spin–orbit coupling, which is left out, may change this gap.", "The remaining notes are on the crystal's structure and ground state.", "r²SCAN+U+rVV10 can choose the wrong magnetic order, or give one to a crystal that really has none.", "A U can give moments to a compound with one d electron that really has none, as it does the metal SrVO₃, and VO₂, whose ions really pair.", "With a U, an order of the d orbitals can distort a crystal far more than it really does."], "structure": {"cell": {"a": 7.579, "b": 7.636, "c": 10.8}, "sites": [["Cs", "4i", 0, 0, 0.2507], ["In", "2b", 0, 0.5, 0.5], ["Ti", "2d", 0.5, 0, 0.5], ["Cl", "4j", 0.5, 0, 0.273], ["Cl", "8n", 0.2245, 0.2733, 0]], "relaxed_in": "r²SCAN+U+rVV10 (U = 1.4 eV on Ti)", "starting_structure": "a calculated one from the Alexandria database"}, "values": {"band_gap_eV": 2.49, "gap_type": "indirect", "least_direct_gap_eV": 2.52, "band_gap_with_spin_orbit_eV": null, "sizes_of_the_largest_moments_within_atomic_spheres_μB": {"Ti": 0.83}}, "ground_state": {"method": "r²SCAN+U+rVV10", "program": "dft", "energy_above_hull_meV_per_atom": 35, "band_gap_eV": 1.7, "magnetic_order": "antiferromagnetic"}, "notes_on_the_results": {"notes": ["The remaining notes are on the crystal's structure and ground state.", "The crystal's structure is within 0.1 Å of space group Fm-3m.", "The crystal's relaxation began in space group Fm-3m with 10 atoms in the primitive cell, and didn't keep that symmetry.", "The spins lie 7.6 Å or more apart and hardly couple, so they would be paramagnetic at all but the lowest temperatures."]}, "run_times": {"this_property": ["HSE06 single point with band energies (20 atoms, 15 k-points, bands at 6 k-points, spin-polarised): 2.1 min on 16 vCPUs (Intel Xeon)."]}}